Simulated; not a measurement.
{"film": "amorphous In–Ga oxide (In:Ga = 1:1)", "defect": "one added H", "method": "Plane-wave PAW DFT in VASP 6.6.1, with the potentials In_d, Ga_d_GW, Zn, O and H, at 450 eV, in a periodic amorphous cell of about 72 metal atoms, made self-consistent at the one k-point (¼, ¼, ¼). Each run begins with a rough one in PBEsol, which in a charged cell gives a BRMIX warning, as it starts from neutral atoms. Every run is a single point at a structure that r²SCAN relaxed in our DFT code, in a cell that a learned potential had quenched. A defect's structure is a minimum from a search about one site. It needn't be the lowest there, nor its charge the stable one. The cell has one defect for about 100 O, and a uniform background cancels any charge. Its O are matched to the perfect film's by the least movement, which also names any vacant site, and a distance from the defect is from the nearest of that site and its H. r²SCAN and LAK are meta-GGAs, and HSE06 is a screened hybrid. A quadrupole coupling, as NMR sees it, is C_Q = eQV_zz/h, where V_zz is the largest principal value in size of the electric field gradient at the nucleus, with the atoms at rest and no spin. η is that tensor's asymmetry, from 0 to 1, and near 1 the sign of C_Q means little. Q is 2.85783 for ²H, −25.58 for ¹⁷O, 772 for ¹¹⁵In, 107 for ⁷¹Ga and 122 for ⁶⁷Zn, in mb (Pyykkö, Mol. Phys. 116, 1328, 2018), the last good to 8%. The cores are frozen, so their polarisation is left out. The atoms described are any H, any hydroxyl's O, the nearest metal to any H on metal and, where electrons are trapped, the nearby metal or pair of metals whose spheres gain most s electrons in r²SCAN. Beside an H, those must also match the metals that hold the electrons in our DFT code. If that leaves no O or no metal, the most changed one is added, which is that within 4 Å whose 1s level the defect moves most, up or down. In, Ga and Zn count as bonded to O within 2.65, 2.35 and 2.5 Å, and to H within 2.45, 2.2 and 2.25, and H to O within 1.3.", "film's_making": "The film is modelled by 8 cubic, periodic and stoichiometric cells of 180 atoms, with no surface and no hydrogen of their own. A learned potential cooled each from a melt, at 10 K/ps from 1,900 to 700 K, at no pressure. r²SCAN relaxed the cells to zero pressure, though a cube keeps a shear stress of about 1 GPa, and aged them: it put a vacancy (neutral, and +2) or a proton at each O, or a hydride beside each metal atom, relaxed, undid that and relaxed again, and kept any form that was over 0.04 eV lower with no O–O or metal–metal bond. A wider search can still find lower ones. A sputtered or ALD film isn't made so, and its structure may differ.", "known_errors": "Against PySCF's r²SCAN with all electrons in 11 small molecules, the gradients at In, Ga and Zn were on average 10 to 12% too small with the usual potentials, and 2 to 4% with semicore ones, which free the next s and p shells. With either they were about 4% too small at O, and 3% too large at H. In four cells of amorphous InGaZnO₄, semicore potentials raised In's by 10%, Ga's by 9% and Zn's by 4%. No value here is corrected for that. In five defects' cells with the usual potentials, a cutoff of 600 eV or four k-points moved an element's in r²SCAN by under 1% on average. No larger cell was tried, and no second code has repeated a film.", "lab_check": "Against seven measured couplings of Zn, Ga and O in crystalline oxides and hydroxides, r²SCAN's median miss was 20%, which misses our bar of 15%, LAK's 20% and HSE06's 18%. r²SCAN's were 20 to 26% too small at three Ga, 43% at the one Zn, and up to 17% too large at three O. With semicore potentials, which we tried afterwards, its median miss was 18%. We found none at In or H, or in a film.", "series": "Quadrupole couplings: added H atoms in amorphous In–Ga oxide (In:Ga = 1:1)", "cell": {"name": "cell 2, site 133", "atoms_with_no_defect": "In36 Ga36 O108", "side_Å": 13.21, "film's_density_g/cm³": 6.02}, "charge": "−1", "hydrogen_is": "H on metal", "atoms_within_4_Å_of_the_defect_or_described_below,_by_their_numbers_in_this_cell,_xyz_in_Å": "H 180: 0.00 0.00 0.00; Ga 50: 0.30 -1.00 1.22; Ga 61: 1.19 1.53 -0.34; O 133: 1.12 1.41 1.62; O 100: 0.03 -2.55 0.06; O 137: -0.53 2.46 -0.47; O 145: -2.26 -0.30 -1.16; Ga 37: -2.04 1.52 -1.08; O 157: 1.07 1.17 -2.30; O 85: 2.09 -1.50 1.14; O 93: 2.79 0.45 -0.56; O 135: -2.44 1.35 1.01; O 120: -0.53 -1.23 2.82; In 24: 2.01 -0.71 -2.40; In 10: -0.65 2.58 1.85; In 26: -3.43 -0.61 0.65; O 131: 0.09 -1.28 -3.30; Ga 56: 1.85 -3.10 0.04; Ga 51: -1.64 -3.31 -0.28; Ga 55: 3.57 -0.41 1.03; O 173: -2.62 -2.55 1.05; In 6: -2.06 -1.48 -2.90; O 142: 2.02 3.33 -0.42; O 138: -1.77 1.85 -3.03", "about_this_form": ["This form came from a search for H on metal, which usually isn't the lowest at this charge: in r²SCAN a hydroxyl beside a metal–metal bond is often lower."], "nuclei": [{"nucleus": "²H of atom 180", "is": "an H on metal", "neighbours_(and_how_many_O_each_metal_has)": "Ga at 1.61 Å (3 O), Ga at 1.97 Å (5 O); nearest O at 2.42 and 2.55 Å", "C_Q_MHz": {"r²SCAN": 0.068, "LAK": 0.071, "HSE06": 0.07}, "η": {"r²SCAN": 0.21, "LAK": 0.21, "HSE06": 0.22}}, {"nucleus": "¹⁷O of atom 133", "is": "the most changed O within 4 Å", "neighbours_(and_how_many_O_each_metal_has)": "Ga at 1.97 Å (5 O), In at 2.13 Å (6 O), In at 2.19 Å (6 O)", "from_the_defect_Å": 2.42, "in_the_perfect_film": "Ga at 1.88 Å (4 O), Ga at 1.90 Å (5 O), In at 2.18 Å (6 O)", "moved_from_there_Å": 0.92, "in_the_perfect_film_in_r²SCAN": {"C_Q_MHz": 4.56, "η": 0.47}, "C_Q_MHz": {"r²SCAN": 3.57, "LAK": 3.37, "HSE06": 3.76}, "η": {"r²SCAN": 0.28, "LAK": 0.29, "HSE06": 0.27}}, {"nucleus": "⁷¹Ga of atom 50", "is": "the nearest metal to an H on metal", "neighbours": "O at 1.82, 1.86 and 1.96 Å; H at 1.61 Å; nearest metal Ga at 2.86 Å", "from_the_defect_Å": 1.61, "in_the_perfect_film": "O at 1.80, 1.85, 1.88 and 1.93 Å; nearest metal Ga at 2.87 Å", "moved_from_there_Å": 0.22, "in_the_perfect_film_in_r²SCAN": {"C_Q_MHz": -21.9, "η": 0.99}, "C_Q_MHz": {"r²SCAN": 24.8, "LAK": 25.1, "HSE06": 25.5}, "η": {"r²SCAN": 0.75, "LAK": 0.75, "HSE06": 0.76}}], "other_atoms_within_4_Å": {"columns": "the atom (and its neighbours), its distance from the defect in Å, C_Q in MHz in the perfect film in r²SCAN, the same here in r²SCAN, LAK and HSE06, and η here in r²SCAN", "rows": ["Ga 61 (5 O and 1 H, was 5 O) 1.97 14.0 15.3 15.4 15.8 0.25", "O 100 (Ga3) 2.55 4.33 4.29 3.91 4.56 0.72", "O 137 (InGa3) 2.56 3.39 3.48 3.40 3.49 0.73", "O 145 (In2Ga) 2.56 4.73 5.45 5.07 5.68 0.21", "Ga 37 (5 O) 2.76 15.1 -13.0 -13.2 -13.6 0.86", "O 157 (In2Ga2) 2.80 3.45 3.19 3.04 3.30 0.09", "O 85 (Ga3) 2.81 5.43 5.67 5.37 5.81 0.27", "O 93 (In2Ga2) 2.88 -0.69 0.57 0.59 0.55 0.67", "O 135 (In3Ga) 2.97 3.07 2.67 2.49 2.82 0.51", "O 120 (In2Ga) 3.12 5.72 6.02 5.62 6.28 0.85", "In 24 (5 O) 3.20 -223 -253 -252 -268 0.06", "In 10 (6 O) 3.24 190 -243 -241 -257 0.42", "In 26 (6 O) 3.54 -172 -155 -153 -164 0.74", "O 131 (In3Ga) 3.54 -2.53 -2.39 -2.21 -2.54 0.23", "Ga 56 (5 O) 3.61 19.3 15.8 15.8 16.3 0.08", "Ga 51 (4 O) 3.70 26.9 30.0 29.8 30.8 0.69", "Ga 55 (5 O) 3.74 21.1 19.1 19.1 19.5 0.85", "O 173 (In2Ga) 3.80 5.12 4.99 4.68 5.19 0.47", "In 6 (5 O) 3.85 337 334 329 351 0.85", "O 142 (Ga3) 3.92 5.46 5.33 5.07 5.49 0.48", "O 138 (In2Ga2) 3.97 3.82 3.74 3.58 3.83 0.29"]}, "run_times": ["r²SCAN ground state, with core levels and field gradients, in VASP, 2 runs (180 to 181 atoms): 407 to 718 s each on 16 vCPUs (AMD EPYC).", "LAK ground state, with core levels and field gradients, in VASP (181 atoms): 827 s on 16 vCPUs (Intel Xeon).", "HSE06 ground state, with core levels and field gradients, in VASP (181 atoms): 3,055 s on 16 vCPUs (AMD EPYC)."]}